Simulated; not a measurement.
{"formula": "Ni9CuAl2", "space_group": "P4/mmm", "property": "relaxed structure and formation energy", "method": {"name": "r²SCAN", "program": "dft", "known_error": "On magnetic metals in our tests, it missed measured formation enthalpies by 0.08 eV per atom and volumes by 2% on average. Its competing phases and elements may have used any of our builds. Put on one zero, their energies agreed within 0.13 meV per atom in nine of ten, but about one magnetic run in fifty ended in another state."}, "notes": ["A learned potential took the relaxation's first steps, and DFT finished it. No distortion of lower symmetry was looked for, except any that an order of spins or orbitals brings, so the crystal may be unstable against one.", "The hull is built from a list of measured and predicted phases of these elements, in the same method. Most of those were relaxed by a learned potential and then loosely by DFT, which in a few left the potential's cell as it was.", "In our tests the cohesive energies of 22 transition metals missed by 0.4 eV per atom on average, and a compound carries its elements' errors in proportion.", "The states at the Fermi level are averaged over about 0.1 eV.", "A label such as Ni1 counts that element's sites, in the structure's order.", "The formation energy is relative to ferromagnetic fcc Ni, fcc Cu and fcc Al.", "Our list of phases has no other structure of this formula, so none was compared.", "r²SCAN can give a metal moments that are too large, or that the real one lacks, and can choose the wrong order."], "structure": {"cell": {"a": 3.518, "c": 10.555}, "sites": [["Ni", "1a", 0, 0, 0], ["Ni", "2e", 0, 0.5, 0.5], ["Ni", "2g", 0, 0, 0.3328], ["Ni", "4i", 0, 0.5, 0.165], ["Cu", "1c", 0.5, 0.5, 0], ["Al", "2h", 0.5, 0.5, 0.3318]], "relaxed_in": "r²SCAN", "before_relaxation": {"source": "a calculated one from the Alexandria database", "space_group": "P4/mmm", "cell": {"a": 3.555, "c": 10.681}, "sites": [["Ni", "1a", 0, 0, 0], ["Ni", "2e", 0, 0.5, 0.5], ["Ni", "2g", 0, 0, 0.333], ["Ni", "4i", 0, 0.5, 0.1656], ["Cu", "1c", 0.5, 0.5, 0], ["Al", "2h", 0.5, 0.5, 0.3324]]}}, "values": {"formation_energy_eV_per_atom": -0.257, "energy_above_hull_meV_per_atom": 26, "cohesive_energy_eV_per_atom": 4.67, "band_gap_eV": 0.0, "states_at_fermi_level_per_eV_per_atom": 0.67, "unenhanced_sommerfeld_coefficient_mJ_per_K2_per_mol_of_atoms": 1.58, "density_g_per_cm3": 8.21, "volume_Å3_per_atom": 10.88, "magnetic_order": "ferromagnetic", "kind_of_order_is_decided_in_this_method": true, "net_moment_μB_per_formula_unit": 3.82, "dimensions_of_bonding": 3, "is_polar": false, "nearest_neighbours_Å": {"Ni–Cu": 2.48, "Ni–Ni": 2.48, "Ni–Al": 2.49}, "neighbours": {"Ni1": "8 Ni at 2.48 Å and 4 Cu at 2.49 Å [cuboctahedron]", "Ni2": "8 Ni at 2.49 Å and 4 Al at 2.50 Å [cuboctahedron]", "Ni3": "4 Al at 2.49 Å and 8 Ni (4 at 2.49 and 4 at 2.50 Å) [cuboctahedron]", "Ni4": "8 Ni (2 at 2.48, 4 at 2.49 and 2 at 2.50 Å), 2 Cu at 2.48 Å and 2 Al at 2.49 Å [cuboctahedron]", "Cu": "12 Ni (8 at 2.48 and 4 at 2.49 Å) [cuboctahedron]", "Al": "12 Ni (8 at 2.49 and 4 at 2.50 Å) [cuboctahedron]"}, "shortest_distances_of_other_pairs_Å": {"Cu–Al": 3.5, "Cu–Cu": 3.52, "Al–Al": 3.52}, "lowest_mixture_of_other_formulas": [{"formula": "Ni3Al", "space_group": "Pm-3m", "share_of_atoms": 0.667, "formation_energy_eV_per_atom": -0.424, "structure_is_from": "the Materials Project"}, {"formula": "Ni", "share_of_atoms": 0.25}, {"formula": "Cu", "share_of_atoms": 0.083}], "energy_above_that_mixture_meV_per_atom": 26}, "notes_on_the_results": {"notes": ["The relaxed crystal is itself among the listed phases, one from Alexandria."]}, "run_times": {"relaxation_and_ground_state": ["The learned potential PET-OMat, first guess at the structure, which DFT may not use (12 atoms): 9 s on 4 vCPUs (AMD EPYC).", "r²SCAN single point, 14 runs (12 atoms): from 12 s (324 k-points, light settings) to 58 s (324 k-points, spin-polarised, light settings) on 4 vCPUs (AMD EPYC), summing to 7.3 min.", "r²SCAN single point, 5 runs (spin-polarised): from 15 s (12 atoms, 726 k-points) to 68 s (24 atoms, 162 k-points, light settings) on 16 vCPUs (AMD EPYC), summing to 3.5 min.", "r²SCAN relaxation (12 atoms, 288 k-points, spin-polarised, 4 steps): 11 s on 16 vCPUs (AMD EPYC).", "r²SCAN single point, 7 runs (24 atoms, spin-polarised, light settings): from 1.7 min (192 k-points) to 5.5 min (200 k-points) on 16 vCPUs (AMD EPYC), summing to 22 min.", "r²SCAN single point with band energies (12 atoms, 784 k-points, bands at 164 k-points, spin-polarised): 35 s on 16 vCPUs (AMD EPYC).", "Together these used 7.5 vCPU-hours."]}}